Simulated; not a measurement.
{"formula": "UCo3B2", "space_group": "P6/mmm", "property": "orbital make-up of the electronic states", "method": {"name": "r²SCAN, with Löwdin's projections of the states", "program": "our DFT code", "known_error": "In our tests on 61 crystals, our DFT code and VASP agreed within 0.05 eV on a centre and 1 point on a share nine times in ten, but another choice of orbitals often changes a share by 10 to 60% of itself, and typically moves a centre by 0.1 eV, or by 0.3 for an early metal's d and 0.7 for a metal's p."}, "notes": ["Our DFT code projects the states on free atoms' orbitals, made orthogonal by Löwdin's method, and our own script averages over energy, so counts and shares are approximate.", "A shell's centre is the mean energy of the middle 80% of its filled states, over all its element's atoms, and its marks are the means around their 10% and 90% points. Its count includes its share of the bonds, so a formally empty shell has one too.", "Energies are from the Fermi level, and states are counted down to −12 eV, or −17 for U 6d and B 2p. A shell may have gaps between its marks, so its centre is a mean and needn't be a level. Weight in a distant band can pull a mark far out, and the centre too.", "In reality the 5f states of U are much changed by spin–orbit coupling and by correlation, which are left out, so their figures are only a rough guide.", "Densities of states are of both spins, and are converged to about 5%, except beside narrow peaks and in dips. Those at the Fermi level are averaged over about 0.1 eV, so beside a steep edge they take in its tail.", "The rest of the states lies in shells that aren't named, such as most elements' outer s, or in no orbital, as between the atoms. Most metals' empty p shells aren't projected on, so their neighbours' counts and shares take in part of that weight.", "The d shell of U is wide enough to take in part of the neighbours' states, so its weight in the filled states and at the Fermi level can be too high.", "The remaining notes are on the crystal's structure and ground state.", "A partly filled 5f shell has several states in r²SCAN, and a calculation can end in one that is up to 0.1 eV per atom above the lowest, with another gap and another ranking of the magnetic orders. In our tests, r²SCAN's volumes for metals with moments on uranium ran from 4% too small to 7% too large.", "DFT can miss strong correlation in the 5f bands of uranium, so the real states at the Fermi level may be quite different.", "r²SCAN can give a metal moments that are too large, or that the real one lacks, and can choose the wrong order."], "caution": "The crystal's structure or ground state is in some doubt; see the notes after the results.", "values": {"filled_shells": {"U 6d": {"electrons_per_atom": 3.1, "centre_eV": -3.83, "lower_mark_eV": -8.5, "upper_mark_eV": -1.0}, "U 5f": {"electrons_per_atom": 2.9, "centre_eV": -1.42, "lower_mark_eV": -3.6, "upper_mark_eV": -0.2}, "Co 3d": {"electrons_per_atom": 7.8, "centre_eV": -2.52, "lower_mark_eV": -4.8, "upper_mark_eV": -1.0}, "B 2p": {"electrons_per_atom": 2.5, "centre_eV": -4.26, "lower_mark_eV": -6.8, "upper_mark_eV": -1.8}}, "states_at_the_fermi_level_per_eV_per_atom": 0.4, "mean_states_per_eV_per_atom_in_ranges_from_the_fermi_level": {"−1.5 to 0 eV": 0.91, "−0.3 to 0 eV": 0.59, "0 to 0.3 eV": 0.53, "0 to 1.5 eV": 1.31}, "shares_at_the_fermi_level_percent": {"Co 3d": 46, "U 5f": 36, "B 2p": 9, "U 6d": 5, "the rest": 4}, "states_at_the_fermi_level_per_eV_per_atom_of_its_element": {"U 6d": 0.11, "U 5f": 0.86, "Co 3d": 0.37, "B 2p": 0.1}}, "structure": {"cell": {"a": 4.954, "c": 3.005}, "sites": [["U", "1a", 0, 0, 0], ["Co", "3g", 0.5, 0, 0.5], ["B", "2c", "1/3", "2/3", 0]], "relaxed_in": "r²SCAN", "starting_structure": "a measured one from the Crystallography Open Database"}, "ground_state": {"method": "r²SCAN", "program": "our DFT code", "energy_above_hull_meV_per_atom": 0, "magnetic_order": "ferromagnetic"}, "notes_on_the_results": {"notes": ["Within 1.5 eV of the Fermi level the density of states, per eV and atom and averaged over about 0.1 eV, is highest (2.08) at +1.20 eV. Within 1.5 eV of the Fermi level it is lowest (0.38) at +0.05 eV.", "The remaining notes are on the crystal's structure and ground state.", "The ground state's moments on uranium are the spins alone, without the orbital moments that spin–orbit coupling brings. The real moments on uranium, and their order, may be quite different, and in many such metals they vanish.", "Spin–orbit coupling takes the ground state's density of states at the Fermi level from 0.40 to 0.65 per eV per atom. So large a change may come from a sharp peak, and is then unreliable."]}, "run_times": {"this_property": ["Our DFT code, r²SCAN single point with density of states (6 atoms, 768 k-points, 4,950-point k-mesh for the density of states, spin-polarised): 15 s on 16 vCPUs (AMD EPYC)."]}}